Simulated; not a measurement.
{"formula": "Li8P2Se", "space_group": "Immm", "property": "orbital make-up of the electronic states", "method": {"name": "r²SCAN, with Löwdin's projections of the states", "program": "our DFT code", "known_error": "In our tests on 61 crystals, our DFT code and VASP agreed within 0.05 eV on a centre and 1 point on a share nine times in ten, but another choice of orbitals often changes a share by 10 to 60% of itself, and typically moves a centre by 0.1 eV, or by 0.3 for an early metal's d and 0.7 for a metal's p."}, "notes": ["Our DFT code projects the states on free atoms' orbitals, made orthogonal by Löwdin's method, and our own script averages over energy, so counts and shares are approximate.", "A shell's centre is the mean energy of the middle 80% of its filled states, over all its element's atoms, and its marks are the means around their 10% and 90% points. Its count includes its share of the bonds, so a formally empty shell has one too.", "Energies are from the valence-band top, and states are counted down to −17 eV. A shell may have gaps between its marks, so its centre is a mean and needn't be a level. Weight in a distant band can pull a mark far out, and the centre too.", "The shares of the highest filled and the lowest empty state are means over any states that are degenerate with them. Those within 0.3 eV can differ, since a flatter band nearby can outweigh that state.", "These states are calculated without spin–orbit coupling, which would split Se 4p.", "The remaining notes are on the crystal's structure and ground state.", "The gap in r²SCAN is typically 20 to 30% too narrow, by our tests."], "caution": "Some of these results are doubtful; see the notes after them.", "values": {"filled_shells": {"P 3p": {"electrons_per_atom": 5.0, "centre_eV": -1.56, "lower_mark_eV": -2.9, "upper_mark_eV": -0.6}, "Se 4p": {"electrons_per_atom": 5.3, "centre_eV": -3.23, "lower_mark_eV": -4.0, "upper_mark_eV": -1.7}}, "shares_within_0.3_eV_of_the_valence_band_top_percent": {"P 3p": 89, "Se 4p": 5, "the rest": 5}, "shares_within_0.3_eV_of_the_conduction_band_bottom_percent": {"P 3p": 2, "Se 4p": 1, "the rest": 97}, "shares_of_the_highest_filled_state_percent": {"P 3p": 97, "the rest": 3}, "shares_of_the_lowest_empty_state_percent": {"P 3p": 1, "the rest": 99}}, "structure": {"cell": {"a": 4.191, "b": 5.978, "c": 12.7}, "sites": [["Li", "4g", 0, 0.2864, 0], ["Li", "4i", 0, 0, 0.1815], ["Li", "8l", 0, 0.2313, 0.3421], ["P", "4j", 0.5, 0, 0.323], ["Se", "2b", 0, 0.5, 0.5]], "relaxed_in": "r²SCAN", "starting_structure": "a calculated one from the Alexandria database"}, "ground_state": {"method": "r²SCAN", "program": "our DFT code", "energy_above_hull_meV_per_atom": 39, "magnetic_order": "none"}, "notes_on_the_results": {"notes": ["The rest of the states lies in shells that aren't named, such as most elements' outer s, or in no orbital, as between the atoms. At the conduction-band bottom it is so large that the named shells are a poor description. Most metals' empty p shells aren't projected on, so their neighbours' counts and shares take in part of that weight."]}, "run_times": {"this_property": ["Our DFT code, r²SCAN single point with density of states (11 atoms, 7×7×7 k-mesh, 14×14×14 k-mesh for the density of states): 7 s on 16 vCPUs (AMD EPYC)."]}}